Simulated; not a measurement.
{"formula": "MgHf2O5", "space_group": "Cmcm", "property": "point defect", "of": {"defect": "Li on Mg's site"}, "method": {"name": "HSE06 supercell at one k-point, with the atoms held where r²SCAN left them after a search in PBEsol, and corrected for its size", "program": "VASP 6.6.1, with our DFT code for the band gap and the permittivities, and pydefect 0.10.1 for the correction", "known_error": "Only two deep acceptors' levels were checked, which were 0.06 and 0.13 eV deeper than measured; it binds localised holes less deeply than our study in r²SCAN, by up to 2 eV in the widest gaps."}, "notes": ["Charges from +3 to −1 were calculated, in a supercell of 80 atoms whose images lie 10.3 Å apart. There, at one mean-value k-point, away from Γ, VASP relaxed 14 defect structures with PBEsol, and then, with r²SCAN, the best at each charge that the defect held. A relaxation stops, often at its first step in the second functional, once it is predicted to gain under 4 meV more in the first or 8 meV in the second, and that gain is counted. One that runs out of steps may have up to 50 meV left. The size correction (after Kumagai and Oba) uses a static permittivity of 11.0 to 13.0 by axis.", "VASP then ran HSE06 on four of the defect's structures and on the perfect cell, with the atoms held. Those are the states that were stable in r²SCAN or might become so, and the hybrid hasn't tested any other charge. The valence-band top is the perfect cell's highest level, moved by r²SCAN's step from its k-point to the true top, and the gap of 6.5 eV is HSE06's by our DFT code. These values leave out spin–orbit coupling, which hardly changes the ground state's gap.", "This Li has no valence electron left to give once the defect's charge is −1, so at +1 the further holes are on the host's atoms. Only the nearest neighbours are listed, so longer bonds may be left out.", "The remaining notes are on the crystal's structure and ground state.", "The gap in r²SCAN is typically 20 to 30% too narrow, by our tests."], "caution": "Some of these results are doubtful; see the notes after them.", "structure": {"cell": {"a": 3.953, "b": 10.297, "c": 10.407}, "sites": [["Mg", "4c", 0, 0.1854, 0.25], ["Hf", "8f", 0, 0.1369, 0.5684], ["O", "4c", 0, 0.7717, 0.25], ["O", "8f", 0, 0.0491, 0.1136], ["O", "8f", 0, 0.3063, 0.0672]], "relaxed_in": "r²SCAN", "starting_structure": "a guess, made by putting other elements into another crystal's structure, and relaxing or resizing it with learned potentials"}, "values": {"host_band_gap_eV": 6.45, "stable_charges": null, "transition_levels": [{"charges": "+2/+1", "above_valence_band_eV": null, "below_conduction_band_eV": null}, {"charges": "+1/-1", "above_valence_band_eV": null, "below_conduction_band_eV": null}]}, "ground_state": {"method": "r²SCAN", "program": "our DFT code", "energy_above_hull_meV_per_atom": 42, "magnetic_order": "none"}, "notes_on_the_results": {"notes": ["The study in r²SCAN has these doubts. The closed shell at a charge of +1 came out unstable beside a stable open one, from whose structure it wasn't started. So a lower form or spin of it may have been missed, and its energy and levels aren't settled. By this method a hole also traps itself in the perfect crystal, by 0.79 eV, so no more than the rest of its depth binds it to the defect. The hybrid ran only on its structures, so a level beside a charge of +1 isn't settled here either.", "As the Fermi level rises through the gap, the defect's charge seems to go from +2 to +1, then −1. (+2/+1) isn't settled, and came out 1.10 eV above the valence-band top and 5.35 eV below the conduction-band bottom. (+1/−1) isn't settled, and came out 1.12 eV above the valence-band top and 5.34 eV below the conduction-band bottom. It takes more than one electron at once (negative U), and there the charge 0 lies 0.19 eV higher.", "Counting from the valence-band top, the study from r²SCAN's energies, in the same gap, has (+2/0) unsettled at 0.75 eV; (0/−1) at 1.47 eV. That study's energy at a charge of 0 isn't plain r²SCAN's, whose self-interaction tends to spread a carrier. The trapped hole's energy is taken from its orbital, as calculated in the same structure without that carrier. Not all of that study's levels are settled.", "At a charge of −1, it has 4 O at 1.91 to 2.47 Å, where Mg had 6 O at 2.00 to 2.27 Å (of which 2 O are now 2.38 to 2.41 Å away). At a charge of +1, it has 6 O at 1.97 to 2.26 Å, where Mg had 6 O at 2.00 to 2.27 Å, and 2 O atoms have moved 0.7 to 0.8 Å off their sites, and two O have formed a bond of 1.51 Å. At a charge of +2, with one unpaired electron and 96% of the atoms' spin on two O, it has 6 O at 2.07 to 2.15 Å, where Mg had 6 O at 2.00 to 2.27 Å, and lies 0.4 Å off the site, and 2 O atoms have moved 0.7 to 0.8 Å off their sites, and two O have formed a bond of 1.37 Å.", "At a charge of +2, HSE06 leaves a force of 2.4 eV/Å, net of any in the perfect cell, on an atom, so that state might gain up to some tenths of an eV by relaxing. With self-interaction taken out, the study in r²SCAN traps a hole 1.47 eV from the valence-band top, at a charge of 0. Methods can differ by half an eV or more on such a carrier, even on one structure.", "HSE06 often makes so wide a gap too narrow, by a few tenths of an eV or, in the widest, by over 2 eV, so levels may lie further from one edge or both than is given, and one just inside the true gap may be missed."]}, "run_times": {"this_property": ["Our DFT code, r²SCAN single point (16 atoms, 48 k-points): 11 s on 4 vCPUs (AMD EPYC).", "Our DFT code, HSE06 single point with band energies (16 atoms, 24 k-points, bands at 2 k-points): 48 s on 16 vCPUs (AMD EPYC).", "Our DFT code, r²SCAN single point with band energies (16 atoms, 96 k-points, bands at 4 k-points): 11 s on 4 vCPUs (AMD EPYC).", "Our DFT code, r²SCAN DFPT Γ-point phonons, permittivity and Born charges with their ground state (16 atoms, 48 k-points, further k-points of its own for the field's response): 34 s on 16 vCPUs (AMD EPYC).", "pydefect, finite-size charge corrections, 25 runs: 2 to 4 s each on 4 vCPUs (AMD EPYC), summing to 68 s.", "Its runs, timed or not, include those on the perfect crystal, and the semilocal search for the defect's structures."]}}